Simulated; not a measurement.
{"formula": "Ba2Ac2S5", "space_group": "Cmce", "property": "orbital make-up of the electronic states", "method": {"name": "r²SCAN+rVV10, with Löwdin's projections of the states", "program": "our DFT code", "known_error": "In our tests on 61 crystals, our DFT code and VASP agreed within 0.05 eV on a centre and 1 point on a share nine times in ten, but another choice of orbitals often changes a share by 10 to 60% of itself, and typically moves a centre by 0.1 eV, or by 0.3 for an early metal's d and 0.7 for a metal's p."}, "notes": ["Our DFT code projects the states on free atoms' orbitals, made orthogonal by Löwdin's method, and our own script averages over energy, so counts and shares are approximate.", "A shell's centre is the mean energy of the middle 80% of its filled states, over all its element's atoms, and its marks are the means around their 10% and 90% points. Its count includes its share of the bonds, so a formally empty shell has one too.", "Energies are from the valence-band top, and states are counted down to −12 eV, or −17 for Ba 5p, Ac 6d and S 3p. A shell may have gaps between its marks, so its centre is a mean and needn't be a level. Weight in a distant band can pull a mark far out, and the centre too.", "The shares of the highest filled and the lowest empty state are means over any states that are degenerate with them. Those within 0.3 eV can differ, since a flatter band nearby can outweigh that state.", "The rest of the states lies in shells that aren't named, such as most elements' outer s, or in no orbital, as between the atoms. Most metals' empty p shells aren't projected on, so their neighbours' counts and shares take in part of that weight.", "The empty d shell of Ba is projected on for the shares, and not for the counts.", "The d shells of Ba and Ac are wide enough to take in part of the neighbours' states, so their weight in the filled states can be too high.", "The f shell of Ac is empty in the free atom, so its count is mixed in from other states, and its weight in the filled states depends much on the projection.", "r²SCAN puts the empty f levels of Ac too low, so their share of the lowest empty states can be too high.", "These states are calculated without spin–orbit coupling, which would split Ba 5p.", "The remaining notes are on the crystal's structure and ground state.", "The gap in r²SCAN+rVV10 is typically 20 to 30% too narrow, by our tests."], "values": {"filled_shells": {"Ba 5p": {"electrons_per_atom": 6.0, "centre_eV": -12.03, "lower_mark_eV": -12.5, "upper_mark_eV": -10.7}, "Ac 6d": {"electrons_per_atom": 1.8, "centre_eV": null, "lower_mark_eV": null, "upper_mark_eV": -1.0}, "Ac 5f": {"electrons_per_atom": 0.5, "centre_eV": -2.3, "lower_mark_eV": -10.5, "upper_mark_eV": -0.5}, "S 3p": {"electrons_per_atom": 4.9, "centre_eV": -1.44, "lower_mark_eV": -2.6, "upper_mark_eV": -0.5}}, "shares_within_0.3_eV_of_the_valence_band_top_percent": {"S 3p": 89, "Ac 5f": 3, "Ba 5d": 2, "Ac 6d": 1, "the rest": 3}, "shares_within_0.3_eV_of_the_conduction_band_bottom_percent": {"Ac 6d": 63, "Ba 5d": 21, "Ac 5f": 5, "S 3p": 5, "the rest": 7}, "shares_of_the_highest_filled_state_percent": {"S 3p": 93, "Ac 5f": 3, "Ba 5d": 1, "the rest": 3}, "shares_of_the_lowest_empty_state_percent": {"Ac 6d": 61, "Ba 5d": 23, "Ac 5f": 5, "S 3p": 5, "the rest": 7}}, "structure": {"cell": {"a": 15.29, "b": 8.193, "c": 8.217}, "sites": [["Ba", "8d", 0.2013, 0, 0], ["Ac", "8f", 0, 0.1595, 0.34], ["S", "4a", 0, 0, 0], ["S", "16g", 0.1287, 0.1534, 0.6509]], "relaxed_in": "r²SCAN+rVV10", "starting_structure": "a calculated one from the Alexandria database"}, "ground_state": {"method": "r²SCAN+rVV10", "program": "our DFT code", "energy_above_hull_meV_per_atom": 10, "magnetic_order": "none"}, "notes_on_the_results": {"notes": ["Part of Ac 6d lies far down, among the s bands, which pull its lower mark down to −11.9 eV, and can pull its centre too, which comes out at −3.68 eV, so neither is given as a value.", "The highest energy at which Ba 5p holds most of the states is −11.82 eV, and the next band begins 0.10 eV above that."]}, "run_times": {"this_property": ["Our DFT code, r²SCAN+rVV10 single point with density of states, 2 runs (18 atoms, 48 k-points, 448-point k-mesh for the density of states): 34 to 71 s each on 16 vCPUs.", "Of these, the runs added for the analysis of the shells (methods run: r²SCAN+rVV10) used 9.1 vCPU-minutes.", "Of these, the runs added for the analysis of the band edges (methods run: r²SCAN+rVV10) used 19 vCPU-minutes.", "A calculation may also rest on runs that weren't added for it."]}}